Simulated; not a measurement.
{"formula": "Ta2IrAu", "space_group": "P4/mmm", "property": "electric field gradients and quadrupole couplings", "method": {"name": "r²SCAN", "program": "dft", "known_error": "These runs use's own PAW data, which differ from the ground state's."}, "notes": ["The gradients are for atoms at rest. Vzz is the tensor's principal value of largest size. A coupling is the size of eQVzz/h, for the isotope's tabulated quadrupole moment Q (Stone, IAEA, INDC(NDS)-0833, 2021).", "Spin–orbit coupling is left out, which can move the gradients at and beside Ta, Ir and Au. In our tests it moved some heavy elements' by next to nothing, and Bi's in Bi₂Se₃ by over half."], "caution": "Some of these results are doubtful; see the notes after them.", "structure": {"cell": {"a": 2.849, "c": 8.156}, "sites": [["Ta", "2g", 0, 0, 0.2347], ["Ir", "1c", 0.5, 0.5, 0], ["Au", "1d", 0.5, 0.5, 0.5]], "relaxed_in": "r²SCAN", "starting_structure": "a calculated one from the Alexandria database"}, "values": {"sites": {"Ta": {"Vzz_1e21_V_per_m2": 5.72, "asymmetry": 0.0, "isotope": "181Ta", "quadrupole_coupling_size_MHz": 439, "highest_NQR_line_MHz": 94.0}, "Ir": {"Vzz_1e21_V_per_m2": -7.08, "asymmetry": 0.0, "isotope": "191Ir", "quadrupole_coupling_size_MHz": 140, "highest_NQR_line_MHz": 69.9}, "Au": {"Vzz_1e21_V_per_m2": -24.5, "asymmetry": 0.0, "Vzz_axis": "along c", "isotope": "197Au", "quadrupole_coupling_size_MHz": 324, "highest_NQR_line_MHz": 162}}}, "ground_state": {"method": "r²SCAN", "program": "dft", "energy_above_hull_meV_per_atom": 69, "magnetic_order": "none"}, "notes_on_the_results": {"notes": ["By Löwdin's projections in the DFT code, Au's d orbitals hold 9.52 electrons, and dxy + dx²−y² − (dxz + dyz)/2 − dz² is +0.06, with z along the axis of Vzz. These counts move charge from anions to cations, so they compare only between sites with like neighbours, and to about 0.03 electron. A positive imbalance makes Vzz more positive, but uneven p orbitals, which aren't counted, often outweigh it.", "The gradient at Au is less sure than the known error says. Those of linear gold(I) were 11 to 38% too small, and those of square-planar gold(III) up to 1.9 mm/s off, most of all where the measured one is near zero.", "The gradient at Ir is less sure than the known error says.", "At Ta and Ir, a coarser mesh of k-points may change the gradient by up to a quarter, or by 0.04 × 10²¹ V/m² where it is small."]}, "run_times": {"this_property": ["r²SCAN single point with electric field gradients (4 atoms, 15,138 k-points): 83 s on 4 vCPUs (Intel Xeon).", "r²SCAN single point with electric field gradients on a coarser k-mesh as a check (4 atoms, 5,600 k-points): 44 s on 4 vCPUs (Intel Xeon).", "r²SCAN single point (4 atoms, 3,240 k-points): 11 s on 4 vCPUs (AMD EPYC).", "Together these used 9.2 vCPU-minutes."]}}